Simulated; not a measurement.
{"formula": "C7H3Cl2NO4", "space_group": "P-1", "property": "relaxed structure and formation energy", "method": {"name": "r²SCAN+rVV10", "program": "dft", "known_error": "On molecular and organic crystals with hydrogen in our tests, none with a Hubbard U, it put 14 formation energies 0.1 eV per atom below their measured enthalpies, and made volumes 5% too small, on average. Its competing phases and elements may have used any of our builds. Put on one zero, their energies agreed within 0.13 meV per atom in nine of ten, but about one magnetic run in fifty ended in another state."}, "notes": ["The hull is built from a list of measured and predicted phases of these elements, in the same method. Most of those were relaxed by a learned potential and then loosely by DFT, which in a few left the potential's cell as it was.", "The cohesive energy is relative to free atoms, and not to free molecules.", "An organic compound can lie far above the hull and still keep, since its bonds change only over high barriers.", "The groups are judged by their atoms' distances, and leave out bonds to metals.", "A label such as C1 counts that element's sites, in the structure's order.", "The formation energy is relative to graphite, H₂ molecules, O₂ molecules, N₂ molecules and Cl₂ molecules.", "Our list of phases has no other structure of this formula, so none was compared.", "In a crystal of molecules, the gap in r²SCAN+rVV10 was typically 35 to 45% narrower than by G₀W₀ in our tests."], "values": {"formation_energy_eV_per_atom": -0.311, "energy_above_hull_meV_per_atom": 394, "cohesive_energy_eV_per_atom": 5.0, "band_gap_eV": 2.47, "gap_is_direct": false, "least_direct_gap_eV": 2.49, "density_g_per_cm3": 1.87, "volume_Å3_per_atom": 12.35, "magnetic_order": "none", "covalent_groups_of_non_metals_per_formula_unit": {"C7H3Cl2NO4": 1}, "dimensions_of_bonding": 0, "is_polar": false, "nearest_neighbours_Å": {"H–O": 1.01, "C–H": 1.08, "C–O": 1.22, "O–N": 1.22, "C–C": 1.38, "C–Cl": 1.72}, "neighbours": {"C1": "2 O at 1.22 and 1.30 Å (126° apart) and 1 C at 1.50 Å", "C2": "3 C (1 at 1.39, 1 at 1.40 and 1 at 1.50 Å)", "C3 and C7": "1 H at 1.08 Å and 2 C at 1.38 to 1.39 Å (C–C–C 118 to 119°)", "C4 and C5": "2 C at 1.39 to 1.40 Å (122° apart) and 1 Cl at 1.72 to 1.73 Å", "C6": "2 C at 1.38 and 1.39 Å and 1 N at 1.46 Å", "H1 and H3": "1 C at 1.08 Å", "H2": "1 O at 1.01 Å, facing 1 O at 1.58 Å (O–H···O 178°)", "O1": "1 H at 1.01 Å and 1 C at 1.30 Å", "O2": "1 C at 1.22 Å", "O3 and O4": "1 N at 1.22 Å", "N": "2 O at 1.22 Å (124° apart) and 1 C at 1.46 Å", "Cl1 and Cl2": "1 C at 1.72 to 1.73 Å"}, "lowest_mixture_of_other_formulas": [{"formula": "CO2", "space_group": "Pa-3", "share_of_atoms": 0.353, "formation_energy_eV_per_atom": -1.384, "structure_is_from": "the Materials Project"}, {"formula": "C", "share_of_atoms": 0.27}, {"formula": "NH4Cl", "space_group": "P-43m", "share_of_atoms": 0.265, "formation_energy_eV_per_atom": -0.706, "structure_is_from": "the Materials Project"}, {"formula": "C2Cl6", "space_group": "Pnma", "share_of_atoms": 0.098, "formation_energy_eV_per_atom": -0.301, "structure_is_from": "the Materials Project"}, {"formula": "N2", "space_group": "P4_2/mnm", "share_of_atoms": 0.015, "formation_energy_eV_per_atom": -0.047, "structure_is_from": "the Materials Project"}], "energy_above_that_mixture_meV_per_atom": 394}, "measured": ["Measured at 295 K: a = 4.693 Å, b = 7.559 Å, c = 13.072 Å, α = 97.12°, β = 95.27° and γ = 100.63° (Liu and Du, Acta Crystallographica E, 2008; COD 2217700). The relaxed volume is 6.5% smaller. In the measured cell, the relaxed fractional coordinates put every atom but H within 0.13 Å of its measured place, and every H within 0.21 Å. A measured place of H is often rough, above all where it was found with X-rays, which hardly see H and put it too near the atom that it is bonded to.", "Measured: volume 13.21 Å³/atom (295 K, diffraction)."], "structure": {"cell": {"a": 4.53, "b": 7.388, "c": 12.889, "alpha": 95.92, "beta": 95.94, "gamma": 99.59}, "sites": [["C", "2i", 0.0297, 0.3358, 0.3829], ["C", "2i", 0.0469, 0.1925, 0.2932], ["C", "2i", 0.0687, 0.1316, 0.7815], ["C", "2i", 0.1001, 0.989, 0.7065], ["C", "2i", 0.117, 0.9088, 0.1416], ["C", "2i", 0.2249, 0.2251, 0.213], ["C", "2i", 0.2658, 0.0872, 0.1375], ["H", "2i", 0.1856, 0.2713, 0.7797], ["H", "2i", 0.2194, 0.5039, 0.5608], ["H", "2i", 0.4079, 0.1209, 0.0772], ["O", "2i", 0.2108, 0.5898, 0.6267], ["O", "2i", 0.2221, 0.364, 0.4594], ["O", "2i", 0.2983, 0.5398, 0.2599], ["O", "2i", 0.4337, 0.5647, 0.8544], ["N", "2i", 0.3744, 0.4138, 0.2056], ["Cl", "2i", 0.1669, 0.7339, 0.049], ["Cl", "2i", 0.3222, 0.0412, 0.609]], "relaxed_in": "r²SCAN+rVV10", "before_relaxation": {"source": "a measured one from the Crystallography Open Database", "space_group": "P-1", "cell": {"a": 4.693, "b": 7.559, "c": 13.072, "alpha": 97.12, "beta": 95.27, "gamma": 100.63}, "sites": [["C", "2i", 0.034, 0.3318, 0.3837], ["C", "2i", 0.0569, 0.1891, 0.2948], ["C", "2i", 0.059, 0.1292, 0.782], ["C", "2i", 0.0874, 0.9893, 0.7065], ["C", "2i", 0.1193, 0.9107, 0.143], ["C", "2i", 0.2292, 0.2212, 0.2159], ["C", "2i", 0.2657, 0.0858, 0.1403], ["H", "2i", 0.1587, 0.2475, 0.7818], ["H", "2i", 0.2114, 0.515, 0.5718], ["H", "2i", 0.3852, 0.1117, 0.0889], ["O", "2i", 0.1924, 0.5996, 0.6237], ["O", "2i", 0.2264, 0.3636, 0.4583], ["O", "2i", 0.3119, 0.5319, 0.264], ["O", "2i", 0.4353, 0.5724, 0.8498], ["N", "2i", 0.3796, 0.4077, 0.2093], ["Cl", "2i", 0.1642, 0.7384, 0.0493], ["Cl", "2i", 0.3083, 0.0408, 0.6113]]}}, "notes_on_the_results": {"notes": ["DFT reaches this structure both by itself and after a learned potential has taken the relaxation's first steps. No distortion of lower symmetry was looked for, except any that an order of spins or orbitals brings, so the crystal may be unstable against one.", "Its volume ends 7% smaller than in the measured structure from which it began. The calculation leaves out thermal and zero-point expansion.", "The strongest bonds, judged by their lengths, form separate C₇H₃O₄NCl₂ groups, and the shortest contact between those is H–O at 1.58 Å. Between atoms other than H it is O–O at 2.60 Å.", "No moments survive from a start with parallel spins.", "The band gap is indirect, from a point near k = (−0.5, 0.24, 0.61) to the zone-boundary point k = (0.5, 0, −0.5). At their nearest, the two edges' k-points lie 0.22 Å⁻¹ apart. The least direct gap lies at the zone-boundary point k = (0.5, 0, −0.5). Here k is in the reciprocal axes of the conventional cell."]}, "run_times": {"relaxation_and_ground_state": ["The learned potential PET-MAD, first guess at the structure, which DFT may not use (34 atoms): 26 s on 4 vCPUs (AMD EPYC).", "r²SCAN+rVV10 single point, 2 runs (34 atoms, 24 k-points, spin-polarised): 12 to 16 s each on 16 vCPUs (AMD EPYC).", "r²SCAN+rVV10 relaxation, 5 runs (34 atoms): from 10 s (24 k-points, 2 steps) to 19 s (24 k-points, 13 steps) on 16 vCPUs (AMD EPYC), summing to 76 s.", "r²SCAN+rVV10 single point with band energies, 3 runs (34 atoms, 24 k-points): from 9 s (bands at 30 k-points) to 12 s (bands at 38 k-points) on 16 vCPUs (AMD EPYC), summing to 33 s.", "Together these used 38 vCPU-minutes."]}}